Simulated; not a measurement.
{"formula": "AuSn4Te2Se", "space_group": "P2/m", "property": "Mössbauer parameters", "of": {"nucleus": "119Sn"}, "method": {"name": "r²SCAN+rVV10", "program": "dft", "known_error": "In our tests its isomer shifts missed 27 measured ones by 0.12 mm/s on average, and its splittings were typically a quarter off, and too large for tin(II)."}, "notes": ["The parameters are for atoms at rest. Velocities are for the γ ray of 23.87 keV. The splitting has the sign of eQVzz, for the excited level's tabulated quadrupole moment Q of −132 mb (Stone, IAEA, INDC(NDS)-0833, 2021). A site's number counts its element's sites in the structure's order.", "The isomer shift is against CaSnO₃ or SnO₂, from the density at the nucleus by a straight line that is fitted to the measured shifts of 27 sites. How well it ranks similar crystals hasn't been tested.", "Spin–orbit coupling is left out, which can move the gradients at and beside Au, Sn and Te. In our tests it moved some heavy elements' by next to nothing, and Bi's in Bi₂Se₃ by over half."], "structure": {"cell": {"a": 7.374, "b": 4.189, "c": 7.46, "beta": 108.6}, "sites": [["Au", "1a", 0, 0, 0], ["Sn", "2m", 0.2225, 0, 0.7539], ["Sn", "2n", 0.2184, 0.5, 0.2318], ["Te", "1e", 0.5, 0.5, 0], ["Te", "1g", 0.5, 0, 0.5], ["Se", "1f", 0, 0.5, 0.5]], "relaxed_in": "r²SCAN+rVV10", "starting_structure": "a calculated one from the Alexandria database"}, "values": {"sites": {"Sn1": {"isomer_shift_mm_per_s": 3.14, "quadrupole_splitting_mm_per_s": 1.17, "Vzz_1e21_V_per_m2": -14.1, "asymmetry": 0.01, "Vzz_axis": "towards a neighbouring Au"}, "Sn2": {"isomer_shift_mm_per_s": 2.94, "quadrupole_splitting_mm_per_s": -0.97, "Vzz_1e21_V_per_m2": 11.6, "asymmetry": 0.15, "Vzz_axis": "along its bonds to Se and Te"}}, "mean_isomer_shift_mm_per_s": 3.04}, "ground_state": {"method": "r²SCAN+rVV10", "program": "dft", "energy_above_hull_meV_per_atom": 52, "magnetic_order": "none"}, "notes_on_the_results": {"notes": ["By Löwdin's projections, Sn1's valence shell holds 1.80 s and 2.09 p electrons, of which the p orbital along the axis of Vzz holds 0.83 electrons, and the two across it 0.63 each on average; Sn2's valence shell holds 1.79 s and 2.24 p electrons, of which the p orbital along the axis of Vzz holds 0.62 electrons, and the two across it 0.81 each on average. These counts move charge from anions to cations, so they compare only between sites with like neighbours, and to about 0.03 electron. In our tests such counts followed large changes of a gradient, but not always those of about 10%. In a few test crystals an s electron was worth about +3.6 mm/s of shift, and a p electron −0.4."]}, "run_times": {"this_property": ["r²SCAN+rVV10 single point with electric field gradients, 2 runs (8 atoms): 26 s (896 k-points) and 35 s (1,760 k-points) on 16 vCPUs (AMD EPYC).", "r²SCAN+rVV10 single point (8 atoms, 384 k-points): 17 s on 16 vCPUs (AMD EPYC).", "Together these used 21 vCPU-minutes."]}}